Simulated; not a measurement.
{"formula": "C6H18Cl2N18NiO4", "space_group": "P3", "property": "electric field gradients and quadrupole couplings", "method": {"name": "r²SCAN+rVV10", "program": "our DFT code", "known_error": "In our tests on 74 crystals, none a known magnet or with a U, 83 quadrupole couplings lay typically 10% from the measured ones, but small ones can be far off, and in four salts with nearly degenerate d orbitals Fe's Mössbauer splittings were mostly 1.6 to 3 times too large."}, "notes": ["The gradients are for atoms at rest. Vzz is the tensor's principal value of largest size. A coupling is the size of eQVzz/h, for the isotope's tabulated quadrupole moment Q (Stone, IAEA, INDC(NDS)-0833, 2021). A site's number counts its element's sites in the structure's order.", "The gradient at Ni is less sure than the known error says. In our repeats of gradients over 0.3 × 10²¹ V/m² that passed our other checks, our DFT code's and VASP's sizes differed by over a quarter at 17 of 48 sites of Ni and 12 of 44 of Ir, against 4% of all others.", "The gradients are those of the magnetic state, whose order, uneven filling of the orbitals or slight distortion can give a site a gradient or an asymmetry that the structure's symmetry forbids. Where it makes a site's atoms differ, the largest is given. An NQR line leaves out the hyperfine field of that order, which would split it.", "Our tests had no ²H, and no ¹⁴N in a molecule. Where water or a CH₃, NH₃ or NH₄ group turns, a measured coupling is an average, and can be far smaller.", "The remaining notes are on the crystal's structure and ground state.", "Without a U, the gap in r²SCAN+rVV10 of a compound with moments on an open d shell can be several times too narrow.", "r²SCAN+rVV10 can choose the wrong magnetic order, or give one to a crystal that really has none."], "caution": "Some of these results are doubtful; see the notes after them.", "structure": {"cell": {"a": 9.155, "c": 6.107}, "sites": [["Ni", "1a", 0, 0, 0.0034], ["C", "3d", 0.0658, 0.3927, 0.4091], ["C", "3d", 0.3123, 0.0238, 0.0853], ["O", "1b", "1/3", "2/3", 0.1273], ["O", "3d", 0.1845, 0.6677, 0.8106], ["N", "3d", 0.0435, 0.2055, 0.1766], ["N", "3d", 0.0993, 0.2709, 0.3846], ["N", "3d", 0.2246, 0.1303, 0.8039], ["N", "3d", 0.3455, 0.0875, 0.8803], ["N", "3d", 0.4206, 0.0134, 0.2267], ["N", "3d", 0.4815, 0.4087, 0.1865], ["H", "3d", 0.0281, 0.6377, 0.193], ["H", "3d", 0.0939, 0.4731, 0.5505], ["H", "3d", 0.2005, 0.0956, 0.6433], ["H", "3d", 0.2742, 0.258, 0.8126], ["H", "3d", 0.4679, 0.1688, 0.8374], ["H", "3d", 0.4968, 0.345, 0.3139], ["Cl", "1b", "1/3", "2/3", 0.8904], ["Cl", "1c", "2/3", "1/3", 0.5969]], "relaxed_in": "r²SCAN+rVV10", "starting_structure": "a measured one from the Crystallography Open Database"}, "values": {"sites": {"Ni": {"Vzz_1e21_V_per_m2": 0.82, "asymmetry": 0.0, "isotope": "61Ni", "quadrupole_coupling_size_MHz": 3.23, "highest_NQR_line_MHz": 1.61}, "C1": {"Vzz_1e21_V_per_m2": -2.69, "asymmetry": 0.09}, "C2": {"Vzz_1e21_V_per_m2": -1.37, "asymmetry": 0.56}, "O1": {"Vzz_1e21_V_per_m2": 19.5, "asymmetry": 0.0, "isotope": "17O", "quadrupole_coupling_size_MHz": 12.1, "highest_NQR_line_MHz": 3.62}, "O2": {"Vzz_1e21_V_per_m2": 19.7, "asymmetry": 0.02, "isotope": "17O", "quadrupole_coupling_size_MHz": 12.2, "highest_NQR_line_MHz": 3.66}, "N1": {"Vzz_1e21_V_per_m2": 7.53, "asymmetry": 0.26, "isotope": "14N", "quadrupole_coupling_size_MHz": 3.72, "highest_NQR_line_MHz": 3.03}, "N2": {"Vzz_1e21_V_per_m2": -8.49, "asymmetry": 0.72, "isotope": "14N", "quadrupole_coupling_size_MHz": 4.2, "highest_NQR_line_MHz": 3.9}, "N3": {"Vzz_1e21_V_per_m2": -9.5, "asymmetry": 1.0, "isotope": "14N", "quadrupole_coupling_size_MHz": 4.7, "highest_NQR_line_MHz": 4.7}, "N4": {"Vzz_1e21_V_per_m2": -12.4, "asymmetry": 0.57, "isotope": "14N", "quadrupole_coupling_size_MHz": 6.13, "highest_NQR_line_MHz": 5.47}, "N5": {"Vzz_1e21_V_per_m2": -8.72, "asymmetry": 0.47, "isotope": "14N", "quadrupole_coupling_size_MHz": 4.31, "highest_NQR_line_MHz": 3.74}, "N6": {"Vzz_1e21_V_per_m2": -12.2, "asymmetry": 0.88, "isotope": "14N", "quadrupole_coupling_size_MHz": 6.02, "highest_NQR_line_MHz": 5.85}, "H1": {"Vzz_1e21_V_per_m2": 3.42, "asymmetry": 0.18, "isotope": "2H", "quadrupole_coupling_size_MHz": 0.236, "highest_NQR_line_MHz": 0.188}, "H2": {"Vzz_1e21_V_per_m2": 2.77, "asymmetry": 0.09, "isotope": "2H", "quadrupole_coupling_size_MHz": 0.192, "highest_NQR_line_MHz": 0.148}, "H3": {"Vzz_1e21_V_per_m2": 3.29, "asymmetry": 0.12, "isotope": "2H", "quadrupole_coupling_size_MHz": 0.227, "highest_NQR_line_MHz": 0.177}, "H4": {"Vzz_1e21_V_per_m2": 3.26, "asymmetry": 0.14, "isotope": "2H", "quadrupole_coupling_size_MHz": 0.226, "highest_NQR_line_MHz": 0.177}, "H5": {"Vzz_1e21_V_per_m2": 3.13, "asymmetry": 0.21, "isotope": "2H", "quadrupole_coupling_size_MHz": 0.216, "highest_NQR_line_MHz": 0.174}, "H6": {"Vzz_1e21_V_per_m2": 3.22, "asymmetry": 0.19, "isotope": "2H", "quadrupole_coupling_size_MHz": 0.223, "highest_NQR_line_MHz": 0.177}, "Cl1": {"Vzz_1e21_V_per_m2": -0.37, "asymmetry": 0.0, "Vzz_axis": "along c (towards a neighbouring O)", "isotope": "35Cl", "quadrupole_coupling_size_MHz": 0.731, "highest_NQR_line_MHz": 0.365}, "Cl2": {"Vzz_1e21_V_per_m2": 1.61, "asymmetry": 0.0, "Vzz_axis": "along c", "isotope": "35Cl", "quadrupole_coupling_size_MHz": 3.18, "highest_NQR_line_MHz": 1.59}}}, "ground_state": {"method": "r²SCAN+rVV10", "program": "our DFT code", "energy_above_hull_meV_per_atom": 424, "magnetic_order": "ferromagnetic", "kind_of_order_is_decided_in_this_method": false}, "notes_on_the_results": {"notes": ["By Löwdin's projections, Cl1's p orbital along the axis of Vzz holds 1.01 electrons, and the two across it 1.01 each on average; Cl2's p orbital along the axis of Vzz holds 1.86 electrons, and the two across it 1.91 each on average. These counts move charge from anions to cations, so they compare only between sites with like neighbours, and to about 0.03 electron. In our tests an imbalance of under 0.2 electron followed the gradient poorly.", "Where the asymmetry is near 1, Vzz's sign and axis say little.", "The remaining notes are on the crystal's structure and ground state.", "The magnetic order is undecided, since the lowest states are too close to rank with confidence."]}, "run_times": {"this_property": ["Our DFT code, r²SCAN+rVV10 single point with electric field gradients (49 atoms, 96 k-points, spin-polarised): 2.3 min on 16 vCPUs (Intel Xeon).", "Our DFT code, r²SCAN+rVV10 single point (49 atoms, 96 k-points, spin-polarised): 2.5 min on 16 vCPUs (Intel Xeon).", "Together these used 77 vCPU-minutes."]}}